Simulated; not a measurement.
{"formula": "TlInCl2", "space_group": "Amm2", "property": "Bader charges", "method": {"name": "r²SCAN+rVV10, with Bader's analysis of the density", "program": "our DFT code", "known_error": "In our tests on over 100 crystals, our DFT code's and VASP's mean charges of an element differed by 0.01 e in the median, and by about 0.3 e at most, in perchlorates, where our DFT code's match a calculation with all the electrons."}, "notes": ["A Bader charge is not an oxidation state: in a salt it's usually smaller, and in an alloy it also counts how the atoms share the space.", "Our own script averages the atoms' charges, and gives any maximum of the density on a bond between two like atoms of a non-metal or metalloid to those atoms.", "The values leave out spin–orbit coupling.", "The remaining notes are on the crystal's structure and ground state.", "Without spin–orbit coupling, the gap in r²SCAN+rVV10 of a halide of Tl or Pb is typically about 10% too narrow.", "With spin–orbit coupling a gap in r²SCAN+rVV10 is usually too narrow, so it needn't be nearer the real one than the gap without."], "structure": {"cell": {"a": 4.532, "b": 4.193, "c": 12.15}, "sites": [["Tl", "2a", 0, 0, 0], ["In", "2b", 0.5, 0, 0.2162], ["Cl", "2a", 0, 0, 0.7468], ["Cl", "2b", 0.5, 0, 0.4385]], "relaxed_in": "r²SCAN+rVV10", "starting_structure": "a calculated one from the Alexandria database"}, "values": {"mean_charges_e": {"Tl": 0.69, "In": 0.77, "Cl": -0.73}, "mean_basin_volumes_Å3": {"Tl": 28.9, "In": 26.9, "Cl": 29.9}}, "ground_state": {"method": "r²SCAN+rVV10", "program": "our DFT code", "energy_above_hull_meV_per_atom": 27, "magnetic_order": "none"}, "run_times": {"this_property": ["Our DFT code, r²SCAN+rVV10 single point with Bader charges (4 atoms, 324 k-points): 10 s on 4 vCPUs (AMD EPYC)."]}}